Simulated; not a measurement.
{"formula": "Cd3PuO6", "space_group": "P-1", "property": "Bader charges", "method": {"name": "r²SCAN+U (U = 1 eV on Pu), with Bader's analysis of the density", "program": "our DFT code", "known_error": "In our tests on over 100 crystals, our DFT code's and VASP's mean charges of an element differed by 0.01 e in the median, and by about 0.3 e at most, in perchlorates, where our DFT code's match a calculation with all the electrons."}, "notes": ["Sites are numbered by element in the order of the structure's list, and are given only where an element's atoms differ by 0.05 e or more.", "A Bader charge is not an oxidation state: in a salt it's usually smaller, and in an alloy it also counts how the atoms share the space.", "Our own script averages the atoms' charges, and gives any maximum of the density on a bond between two like atoms of a non-metal or metalloid to those atoms.", "The values leave out spin–orbit coupling.", "The remaining notes are on the crystal's structure and ground state.", "An order of f orbitals can distort a crystal far more here than it really does.", "r²SCAN+U can choose the wrong magnetic order, or give one to a crystal that really has none."], "caution": "The crystal's structure or ground state is in some doubt; see the notes after the results.", "values": {"mean_charges_e": {"Cd": 1.34, "Pu": 2.67, "O": -1.12}, "charges_of_unlike_sites_e": {"O1": -1.18, "O2": -1.15, "O3": -1.04, "O4": -1.02, "O5": -1.15, "O6": -1.17}, "mean_basin_volumes_Å3": {"Cd": 15.7, "Pu": 13.8, "O": 14.2}}, "structure": {"cell": {"a": 6.513, "b": 6.583, "c": 6.826, "alpha": 91.91, "beta": 90.71, "gamma": 90.22}, "sites": [["Cd", "2i", 0.0619, 0.5626, 0.2417], ["Cd", "2i", 0.2481, 0.0482, 0.5092], ["Cd", "2i", 0.4348, 0.7357, 0.9285], ["Pu", "1a", 0, 0, 0], ["Pu", "1h", 0.5, 0.5, 0.5], ["O", "2i", 0.0238, 0.9027, 0.3039], ["O", "2i", 0.0826, 0.6967, 0.9182], ["O", "2i", 0.2116, 0.4368, 0.5428], ["O", "2i", 0.2856, 0.0721, 0.9977], ["O", "2i", 0.4182, 0.5656, 0.2072], ["O", "2i", 0.4647, 0.8127, 0.6061]], "relaxed_in": "r²SCAN+U (U = 1 eV on Pu)", "starting_structure": "a calculated one from the Alexandria database"}, "ground_state": {"method": "r²SCAN+U", "program": "our DFT code", "energy_above_hull_meV_per_atom": 60, "magnetic_order": "antiferromagnetic"}, "notes_on_the_results": {"notes": ["The remaining notes are on the crystal's structure and ground state.", "The crystal's relaxation began in space group R-3 with 20 atoms in the primitive cell, and didn't keep that symmetry.", "The ground state's moments on plutonium are the spins alone, without the orbital moments that spin–orbit coupling brings. The real moments on plutonium, and their order, may be quite different, or they may vanish."]}, "run_times": {"this_property": ["Our DFT code, r²SCAN+U single point with Bader charges (40 atoms, 64 k-points, spin-polarised): 1.8 min on 16 vCPUs (AMD EPYC)."]}}